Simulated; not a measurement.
{"material": "amorphous SiO₂/largely crystalline HfO₂ with an oxide layer of 75% W and 25% Yb", "family": "dipole layers between amorphous silica and largely crystalline hafnia", "design": {"dopant": "W", "codopant": "Yb", "share": 25}, "added_cations_1e14_per_cm2": {"W": 5.44, "Yb": 1.81}, "method": "Learned potentials made this structure. NEP89 quenched the two films, and PET-MAD relaxed them, and then, with every mass set to 25 u, melted the middle of the stack at 5000 K, held it at 3200 K for 4.5 ps, cooled it to 1400 K in 9 ps and then to 100 K, and relaxed it. r²SCAN in VASP at 420 eV (PAW, Γ point, dipole correction) then relaxed it for up to 12 steps, towards 0.12 eV/Å. Atoms tagged 0 stayed where the potentials put them, and those tagged 2 moved as one body. A threshold shift is the vacuum step of a blank, which is the same stack with a layer of HfO₂, less this stack's. The learned potential is poor for open 4f shells, so it melted Lu in place of Yb, and only the DFT relaxation tells the two apart. There Yb is trivalent, with its 4f electrons held in the core, so their levels are left out of the gap. Our DFT code has no PAW file of Eu, Gd or Yb with 4f in the core, so VASP calculated these cells. The undoped ones are our DFT code's.", "check_against_measurements": "This method missed its check: for six elements, differences between mean shifts were 0.32 V off, where 0.25 was allowed and predicting no change gives 0.44. That supports a large change's direction, and not its size. The other quantities are unchecked. No measured shift was compared for W. No measured shift was compared for Yb.", "limits": "There is no silicon channel, gate metal or fixed charge, and the layer was put at the interface by hand. The potentials have no explicit long-range electrostatics. PET-MAD's energies favour large dipoles more than r²SCAN's do, so it probably exaggerates differences between layers. The slab's free faces can set its gap. The melt's height is fixed by an assumed volume for each oxide, which the added thickness mostly repeats.", "note": "This is one small glass. Its step scatters from glass to glass by 0.6 to 1.2 V, depending on the layer, so only the mean of many is a prediction. A state's shares are of its weight inside VASP's PAW spheres, and another division would give other shares.", "zero_of_the_shifts": "The blank only adds HfO₂ to HfO₂, which should shift nothing, yet its vacuum step lies 0.26 ± 0.05 V from that of the stack with no layer, for an unknown cause. So the zero of these shifts is unsure by about that much, and those from the blank were mostly more negative than the measured ones. This layer's mean shift is negative from the blank and positive from the stack with no layer, so the calculation doesn't show which way it moves a threshold.", "threshold_shift_of_all_cells_V": {"mean": -0.183, "standard_error": 0.09, "cells": 126, "mean_from_the_stack_with_no_layer": 0.083}, "r2SCAN": {"vacuum_step_hafnia_less_silica_eV": -1.81, "slab_gap_eV": 2.426, "highest_filled_state_shares": {"Si": 0.01, "O": 0.91, "Hf": 0.0, "Yb": 0.07, "W": 0.0}, "lowest_empty_state_shares": {"Si": 0.0, "O": 0.21, "Hf": 0.05, "Yb": 0.01, "W": 0.73}, "threshold_shift_V": -0.272, "largest_force_left_eV_per_angstrom": 0.301, "dopants": {"W": {"effective_coordination_number": 4.37, "oxygen_bond_angstrom": 1.832, "share_of_its_oxygens_on_Si": 0.19, "share_of_its_oxygens_on_Hf": 0.44}, "Yb": {"effective_coordination_number": 4.61, "oxygen_bond_angstrom": 2.146, "share_of_its_oxygens_on_Si": 0.45, "share_of_its_oxygens_on_Hf": 0.27}}, "Si_O_Si_bridges": 43, "oxygens_on_one_Si": 10, "O_O_bonds": 0}, "structure_from_the_learned_potentials": {"cell_angstrom": [10.5, 10.5, 30.0], "elements": "Si Si Si O O Si O Si O O O O O Si O Si O Si O O O Si O O Si O O O O O Si Si Si O Si Si O Si O O O O Si O Si O O O O O Si Si O O O Si Si O O O Si O O Si O O O O O O O O Hf O O O Hf O O O O O O O O O O O Hf Hf O O O O Hf O Hf Hf Hf Hf Hf O O O O Hf O Hf O Hf Hf O O O O Hf O O Hf O Hf Hf Hf O O Hf Hf O Hf Hf O O O O Hf O O O O O O O O O O Yb O O O O O W W O O O O O O O O O O W O W O O O O W W Yb", "tags": "10000010011110101010001000001111110011000001101000111111111011110110100012221221221222211111122111212121121212221121112221122111221221211122122111111111111111111111111111111", "positions_angstrom": [[5.189, 4.753, 11.029], [4.351, 6.326, 8.672], [2.448, 8.462, 7.823], [2.838, 4.144, 5.983], [7.627, 9.33, 5.125], [5.653, 1.527, 7.572], [5.268, 0.582, 8.818], [7.677, 0.293, 5.819], [6.146, 0.677, 6.253], [2.853, 4.598, 14.023], [2.461, 4.705, 21.041], [4.364, 5.968, 10.288], [3.536, 7.516, 12.738], [7.079, 5.138, 5.925], [7.547, 9.965, 11.042], [1.261, 4.443, 6.233], [0.762, 3.213, 13.054], [0.442, 7.311, 6.173], [4.216, 9.115, 10.52], [1.574, 8.473, 6.439], [0.241, 3.421, 5.431], [9.214, 2.897, 5.748], [9.111, 4.532, 11.696], [8.537, 1.519, 5.089], [8.112, 7.9, 5.755], [5.745, 7.101, 8.513], [7.882, 7.853, 7.376], [10.353, 6.924, 7.624], [0.911, 3.927, 10.57], [10.194, 10.284, 11.572], [0.03, 7.608, 9.108], [9.042, 10.1, 10.404], [8.246, 4.903, 10.373], [0.282, 6.222, 9.888], [7.291, 6.694, 8.365], [4.309, 4.074, 6.661], [5.495, 9.329, 12.729], [6.486, 10.491, 12.167], [3.362, 9.729, 8.171], [4.557, 2.524, 6.974], [8.149, 4.062, 5.364], [8.451, 0.153, 7.237], [8.473, 1.536, 8.106], [9.463, 8.722, 9.639], [4.0, 10.369, 9.504], [7.405, 5.312, 7.517], [1.426, 8.432, 9.086], [3.285, 7.091, 7.737], [7.002, 2.208, 8.175], [9.685, 7.836, 5.321], [4.031, 8.88, 12.144], [0.236, 4.401, 12.026], [8.019, 6.459, 9.798], [5.369, 5.055, 12.615], [0.688, 5.786, 12.642], [2.267, 3.159, 13.724], [4.056, 1.957, 11.438], [9.062, 0.975, 9.527], [3.204, 2.187, 12.792], [4.376, 4.826, 8.096], [6.352, 4.494, 13.773], [9.188, 4.258, 9.21], [4.352, 3.396, 10.789], [0.265, 4.676, 9.284], [0.984, 4.418, 7.852], [3.24, 1.048, 10.336], [5.477, 1.165, 11.668], [9.368, 2.627, 7.346], [0.736, 8.399, 13.603], [7.318, 6.586, 5.191], [1.026, 5.926, 5.595], [5.529, 4.662, 5.736], [1.303, 9.988, 20.793], [3.786, 6.483, 23.089], [6.273, 1.237, 24.848], [3.786, 9.982, 23.091], [6.504, 2.909, 20.787], [6.315, 6.483, 22.891], [1.068, 6.479, 22.912], [5.163, 4.679, 21.209], [6.272, 4.734, 24.845], [3.473, 1.229, 24.909], [5.139, 1.231, 21.189], [8.713, 8.231, 24.911], [1.027, 4.73, 24.868], [6.273, 8.239, 24.841], [9.042, 2.976, 23.097], [2.735, 10.004, 19.344], [6.567, 9.968, 20.792], [5.604, 3.538, 17.09], [5.197, 8.301, 21.199], [10.417, 4.827, 21.193], [7.614, 4.616, 20.809], [6.315, 9.99, 22.887], [2.324, 6.48, 24.492], [9.187, 8.434, 17.477], [1.217, 6.377, 20.774], [8.636, 4.515, 19.052], [10.16, 1.228, 23.391], [9.11, 1.21, 19.675], [7.566, 9.981, 24.476], [3.896, 4.326, 17.428], [1.069, 9.981, 22.911], [3.714, 1.521, 17.477], [2.564, 8.002, 20.615], [2.324, 2.978, 24.491], [2.212, 5.835, 18.846], [10.157, 4.728, 23.394], [7.713, 2.642, 19.06], [7.565, 6.481, 24.478], [2.324, 9.98, 24.492], [9.042, 9.979, 23.095], [10.499, 8.186, 21.245], [10.405, 10.046, 19.41], [6.317, 2.979, 22.889], [1.138, 3.057, 20.778], [1.34, 6.826, 16.082], [2.476, 2.967, 19.136], [7.565, 2.977, 24.478], [3.473, 8.23, 24.908], [4.904, 4.732, 23.372], [3.843, 4.701, 19.526], [6.532, 6.501, 20.763], [1.07, 2.974, 22.909], [3.788, 2.981, 23.093], [9.134, 8.313, 19.593], [3.805, 1.239, 19.58], [7.694, 8.277, 21.075], [4.903, 8.234, 23.37], [4.905, 1.232, 23.371], [4.866, 6.564, 19.476], [1.029, 8.232, 24.869], [8.711, 4.727, 24.909], [1.337, 4.225, 17.009], [10.158, 8.23, 23.394], [7.915, 10.051, 19.209], [10.411, 1.268, 21.27], [7.716, 1.213, 21.15], [1.029, 1.232, 24.869], [8.715, 1.227, 24.91], [0.63, 0.539, 14.173], [9.043, 6.48, 23.099], [3.472, 4.732, 24.907], [7.738, 0.088, 15.943], [2.792, 9.967, 12.547], [7.93, 5.6, 15.814], [7.453, 0.484, 13.383], [5.12, 9.978, 19.287], [3.558, 8.038, 17.802], [6.703, 4.421, 10.481], [10.165, 3.055, 19.338], [0.97, 9.965, 12.903], [7.697, 8.876, 16.607], [6.336, 8.41, 17.551], [0.932, 1.465, 17.415], [8.498, 2.739, 15.408], [7.116, 4.689, 17.659], [5.875, 4.669, 15.358], [6.494, 2.853, 13.609], [9.61, 5.382, 17.265], [5.133, 2.994, 19.23], [0.149, 6.895, 19.034], [2.29, 2.43, 15.231], [0.887, 5.911, 17.492], [5.869, 1.868, 15.974], [3.986, 8.424, 19.396], [2.372, 1.303, 21.009], [8.043, 6.542, 19.351], [7.782, 5.188, 13.836], [7.704, 7.668, 15.312], [7.269, 1.669, 14.85], [2.231, 2.505, 17.062], [2.11, 6.516, 13.864]]}, "structure_after_r2SCAN": {"cell_angstrom": [10.5, 10.5, 30.0], "elements": "Si Si Si O O Si O Si O O O O O Si O Si O Si O O O Si O O Si O O O O O Si Si Si O Si Si O Si O O O O Si O Si O O O O O Si Si O O O Si Si O O O Si O O Si O O O O O O O O Hf O O O Hf O O O O O O O O O O O Hf Hf O O O O Hf O Hf Hf Hf Hf Hf O O O O Hf O Hf O Hf Hf O O O O Hf O O Hf O Hf Hf Hf O O Hf Hf O Hf Hf O O O O Hf O O O O O O O O O O Yb O O O O O W W O O O O O O O O O O W O W O O O O W W Yb", "tags": "10000010011110101010001000001111110011000001101000111111111011110110100012221221221222211111122111212121121212221121112221122111221221211122122111111111111111111111111111111", "positions_angstrom": [[5.109, 4.759, 10.997], [4.351, 6.326, 8.672], [2.448, 8.462, 7.823], [2.838, 4.144, 5.983], [7.627, 9.33, 5.125], [5.653, 1.527, 7.572], [5.256, 0.597, 8.822], [7.677, 0.293, 5.819], [6.146, 0.677, 6.253], [2.807, 4.705, 14.065], [2.381, 4.899, 21.029], [4.312, 5.998, 10.28], [3.54, 7.601, 12.763], [7.079, 5.138, 5.925], [7.518, 9.982, 11.013], [1.261, 4.443, 6.233], [0.755, 3.297, 13.076], [0.442, 7.311, 6.173], [4.208, 9.165, 10.544], [1.574, 8.473, 6.439], [0.241, 3.421, 5.431], [9.214, 2.897, 5.748], [9.11, 4.584, 11.737], [8.537, 1.519, 5.089], [8.112, 7.9, 5.755], [5.745, 7.101, 8.513], [7.882, 7.853, 7.376], [10.353, 6.924, 7.624], [0.909, 3.96, 10.58], [10.169, 10.279, 11.582], [0.02, 7.62, 9.104], [9.027, 10.109, 10.398], [8.23, 4.938, 10.416], [0.261, 6.233, 9.883], [7.291, 6.694, 8.365], [4.309, 4.074, 6.661], [5.483, 9.44, 12.757], [6.472, 10.572, 12.121], [3.362, 9.729, 8.171], [4.557, 2.524, 6.974], [8.149, 4.062, 5.364], [8.451, 0.153, 7.237], [8.473, 1.536, 8.106], [9.453, 8.738, 9.625], [3.979, 10.392, 9.498], [7.405, 5.312, 7.517], [1.425, 8.433, 9.086], [3.285, 7.091, 7.737], [7.002, 2.208, 8.175], [9.685, 7.836, 5.321], [4.025, 8.969, 12.169], [0.238, 4.467, 12.024], [8.018, 6.476, 9.798], [5.084, 4.98, 12.604], [0.695, 5.866, 12.618], [2.269, 3.259, 13.708], [4.016, 2.007, 11.369], [9.068, 0.983, 9.525], [3.202, 2.322, 12.739], [4.376, 4.826, 8.096], [6.099, 4.504, 13.756], [9.165, 4.258, 9.255], [4.328, 3.396, 10.63], [0.247, 4.684, 9.279], [0.984, 4.418, 7.852], [3.183, 1.068, 10.305], [5.437, 1.215, 11.605], [9.368, 2.627, 7.346], [0.728, 8.485, 13.658], [7.318, 6.586, 5.191], [1.026, 5.926, 5.595], [5.529, 4.662, 5.736], [1.217, 10.169, 20.799], [3.713, 6.674, 23.094], [6.2, 1.428, 24.853], [3.713, 10.174, 23.096], [6.437, 3.092, 20.813], [6.242, 6.674, 22.896], [0.995, 6.67, 22.917], [5.079, 4.887, 21.222], [6.199, 4.926, 24.85], [3.4, 1.42, 24.914], [5.056, 1.417, 21.197], [8.64, 8.422, 24.916], [0.954, 4.921, 24.873], [6.2, 8.431, 24.846], [8.969, 3.167, 23.102], [2.671, 10.211, 19.373], [6.493, 10.146, 20.818], [5.491, 3.537, 17.124], [5.102, 8.487, 21.217], [10.356, 4.999, 21.256], [7.522, 4.8, 20.781], [6.242, 10.181, 22.892], [2.252, 6.671, 24.497], [9.168, 8.609, 17.522], [1.116, 6.546, 20.798], [8.506, 4.688, 19.019], [10.087, 1.419, 23.396], [9.021, 1.38, 19.727], [7.493, 10.172, 24.481], [3.785, 4.423, 17.426], [0.996, 10.172, 22.916], [3.841, 1.794, 17.494], [2.438, 8.188, 20.602], [2.251, 3.17, 24.496], [2.131, 6.028, 18.835], [10.084, 4.919, 23.399], [7.63, 2.785, 19.1], [7.492, 6.672, 24.483], [2.251, 10.171, 24.497], [8.969, 10.17, 23.1], [10.4, 8.362, 21.251], [10.322, 10.219, 19.439], [6.244, 3.17, 22.894], [1.061, 3.24, 20.787], [1.253, 6.97, 16.105], [2.439, 3.15, 19.184], [7.492, 3.168, 24.483], [3.4, 8.421, 24.913], [4.831, 4.924, 23.377], [3.756, 4.885, 19.527], [6.44, 6.668, 20.77], [0.997, 3.166, 22.914], [3.715, 3.173, 23.098], [9.031, 8.466, 19.61], [3.731, 1.43, 19.613], [7.592, 8.429, 21.083], [4.83, 8.425, 23.375], [4.832, 1.424, 23.376], [4.78, 6.762, 19.476], [0.956, 8.423, 24.874], [8.638, 4.918, 24.914], [1.238, 4.358, 16.994], [10.085, 8.422, 23.399], [7.85, 10.222, 19.3], [10.336, 1.452, 21.286], [7.628, 1.4, 21.196], [0.956, 1.423, 24.874], [8.642, 1.418, 24.915], [0.612, 0.663, 14.184], [8.97, 6.671, 23.104], [3.399, 4.923, 24.912], [7.986, 0.176, 15.739], [2.776, 10.057, 12.552], [7.852, 5.49, 15.706], [7.471, 0.63, 13.28], [5.063, 10.142, 19.296], [3.508, 8.26, 17.792], [6.676, 4.496, 10.578], [10.07, 3.251, 19.381], [0.951, 10.054, 12.928], [7.793, 8.968, 16.43], [6.327, 8.763, 17.317], [1.054, 1.601, 17.488], [8.517, 3.009, 15.232], [7.018, 4.728, 17.619], [5.717, 4.616, 15.369], [6.351, 2.874, 13.607], [9.488, 5.519, 17.26], [5.068, 3.207, 19.283], [-0.006, 6.968, 19.09], [2.322, 2.538, 15.225], [0.778, 6.042, 17.51], [6.046, 1.906, 16.05], [3.906, 8.61, 19.414], [2.282, 1.488, 21.019], [7.879, 6.724, 19.31], [7.476, 5.296, 13.709], [7.84, 7.597, 15.279], [7.337, 1.791, 14.784], [2.281, 2.722, 17.054], [2.08, 6.628, 13.876]]}, "run_times": ["melt and quench of 2 cells with the learned potential PET-MAD, 64 runs (173 atoms): 2,274 to 6,916 s each on 4 vCPUs (AMD EPYC, Intel Xeon).", "r²SCAN relaxation in VASP, 128 runs (173 atoms): 1,358 to 14,206 s each on 16 vCPUs (AMD EPYC, Intel Xeon).", "HSE06 single point in VASP, 4 runs (173 atoms): 2,264 to 3,886 s each on 16 vCPUs (AMD EPYC, Intel Xeon)."]}